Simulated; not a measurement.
{"formula": "In3O3N", "space_group": "R-3m", "property": "electronic permittivity and Born charges", "method": {"name": "HSE06 perturbation theory, with the ions held, on the structure from r²SCAN", "program": "dft", "known_error": "In our tests of HSE06 on 19 crystals without moments, the electronic permittivity was typically 2% from the measured one, and at worst 35% too low."}, "notes": ["The indices and the reflectance, at normal incidence, hold well below the gap and above the vibrations, and the polarisability is by Clausius and Mossotti's relation. A single permittivity is a mean over directions, and the single index and the reflectance follow from the mean electronic permittivity. The principal indices are listed lowest first, and the birefringence is their spread.", "Tensors have x along a and y in the plane of a and b, and a Born tensor is that of the atom at its site's listed position, with a row for each direction of the field. An element's sites are numbered in the structure's order.", "The structure's stability wasn't tested in HSE06.", "The remaining notes are on the crystal's structure and ground state.", "The gap of an oxide of Zn, Cd, In or tetravalent Sn in r²SCAN is often half the real one."], "caution": "Some of these results are doubtful; see the notes after them.", "values": {"electronic_permittivity": 4.79, "refractive_index": 2.19, "principal_refractive_indices": [2.17, 2.17, 2.224], "birefringence": 0.054, "reflectance_below_the_gap": 0.139, "electronic_polarisability_Å3_per_formula_unit": 12.8, "electronic_permittivity_tensor": [[4.71, 0, 0], [0, 4.71, 0], [0, 0, 4.95]], "born_charges_e": [{"site": "In1", "mean": 3.29, "tensor": [[3.21, 0, 0], [0, 3.21, 0], [0, 0, 3.45]]}, {"site": "In2", "mean": 3.25, "tensor": [[3.24, 0, 0], [0, 3.24, 0], [0, 0, 3.28]]}, {"site": "In3", "mean": 3.16, "tensor": [[2.79, 0, 0], [0, 3.51, -0.04], [0, -0.08, 3.18]]}, {"site": "O", "mean": -2.43, "tensor": [[-2.61, 0.25, 0.37], [0.25, -2.32, -0.21], [0.46, -0.26, -2.35]]}, {"site": "N", "mean": -2.36, "tensor": [[-2.17, 0, 0], [0, -2.17, 0], [0, 0, -2.74]]}]}, "structure": {"cell": {"a": 6.438, "c": 16.04}, "sites": [["In", "3a", 0, 0, 0], ["In", "6c", 0, 0, 0.3642], ["In", "9d", 0.5, 0, 0.5], ["O", "18h", 0.1578, 0.8422, 0.0815], ["N", "6c", 0, 0, 0.2333]], "relaxed_in": "r²SCAN", "starting_structure": "a calculated one from the Materials Project"}, "ground_state": {"method": "r²SCAN", "program": "dft", "energy_above_hull_meV_per_atom": 42, "magnetic_order": "none"}, "notes_on_the_results": {"notes": ["Those differ slightly, which adds to the error of any difference between the runs, and can by itself fail a check.", "The field's first k-mesh was too coarse, so HSE06's response is from a finer one.", "Where the gap without exact exchange is narrow or closed, as it is here, HSE06's electronic permittivity can be far off.", "The remaining notes are on the crystal's structure and ground state.", "Learned potentials relaxed some other structures of this formula and put them higher, and DFT didn't calculate them, so one may still be lower."]}, "run_times": {"this_property": ["HSE06 single point (14 atoms, 50 k-points): 16 s on 16 vCPUs (Intel Xeon).", "HSE06 DFPT permittivity and Born charges with their ground state (14 atoms, 50 k-points): 8.0 min on 16 vCPUs (Intel Xeon).", "HSE06 DFPT permittivity and Born charges with their ground state (14 atoms, 196 k-points, further k-points of its own for the field's response): 3.0 min on 32 vCPUs (Intel Xeon).", "Together these used 3.8 vCPU-hours."]}}